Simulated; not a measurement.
{"formula": "Ba8CaB6N12", "space_group": "Pm-3m", "property": "refractive index and optical absorption", "method": {"name": "r²SCAN by independent particles, moved to HSE06's gap, without excitons, local fields, phonons or spin–orbit coupling", "program": "dft", "known_error": "In our tests on 54 crystals with direct gaps over 1.2 eV, it missed the refractive index measured below the gap by 3% on average, while Abbe numbers were about a quarter too high, and absorption near the edge was often only half the measured."}, "notes": ["But for a few atoms, the crystal's cell is nearly 2 copies of a smaller one. The smaller cell's bands and phonon branches are folded into this one's zone, so a gap may be direct, or a state or mode lie at Γ, only by that folding.", "The onsets share the error of HSE06's gap. In our tests on 150 semiconductors to which it gave 1 to 4 eV, HSE06 missed the measured gap by 0.3 eV on average, and was up to about 1 eV too narrow in ionic ones.", "The remaining notes are on the crystal's structure and ground state.", "The gap in r²SCAN is typically 20 to 30% too narrow, by our tests."], "caution": "Some of these results are doubtful; see the notes after them.", "values": {"refractive_index_at_long_wavelengths": 2.04, "electronic_permittivity": 4.14, "refractive_index_at_589_nm": 2.11, "abbe_number": 19, "onset_of_direct_absorption_at_1_per_μm_eV": 3.71, "onset_above_band_gap_eV": 0.45, "onset_of_direct_absorption_at_10_per_μm_eV": 3.98, "direct_absorption_at_589_nm_per_μm": 0, "efficiency_of_an_ideal_solar_cell_0.5_μm_thick_by_direct_absorption_percent": 0.5}, "structure": {"cell": {"a": 7.914}, "sites": [["Ba", "8g", 0.2613, 0.2613, 0.2613], ["Ca", "1a", 0, 0, 0], ["B", "3c", 0, 0.5, 0.5], ["B", "3d", 0.5, 0, 0], ["N", "6e", 0.3286, 0, 0], ["N", "6f", 0.1691, 0.5, 0.5]], "relaxed_in": "r²SCAN", "starting_structure": "a guess, made by putting other elements into another crystal's structure, and relaxing or resizing it with learned potentials"}, "ground_state": {"method": "r²SCAN", "program": "dft", "energy_above_hull_meV_per_atom": 3, "magnetic_order": "none"}, "notes_on_the_results": {"notes": ["Every transition is moved up by 0.62 eV, which makes the least direct gap 3.26 eV, as in HSE06. That is also its band gap.", "The transition across r²SCAN's least direct gap, at Γ, is forbidden or nearly so: its Kane energy 2|p|²/m is under 0.01 eV. The first transition at that point whose mean Kane energy is 1 eV or more lies 0.45 eV higher.", "Direct absorption that is under 1 per μm, but can still matter in a thick piece, begins at the least direct gap of 3.26 eV.", "Up to 10 eV, the mean ε₂, smoothed, has peaks of 3.2 at 4.6 eV and 8.4 at 8.5 eV.", "Spin–orbit coupling, which is left out, narrows the band gap by 0.07 eV, and may move the onsets by as much."]}, "run_times": {"this_property": ["HSE06 single point with band energies (27 atoms, 3×3×3 k-mesh, bands at 3 k-points): 35 s on 16 vCPUs (AMD EPYC).", "r²SCAN single point with independent-particle optics, 2 runs (27 atoms, 32 k-points): 23 s (1 k-point for the optics, 92 empty bands) and 17 min (143 empty bands) on 4 vCPUs (AMD EPYC).", "Together these used 80 vCPU-minutes."]}}